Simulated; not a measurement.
{"formula": "CsAtF2", "space_group": "R-3m", "property": "refractive index and optical absorption", "method": {"name": "r²SCAN by independent particles, moved to HSE06's gap, without excitons, local fields, phonons or spin–orbit coupling", "program": "dft", "known_error": "In our tests on 54 crystals with direct gaps over 1.2 eV, it missed the refractive index measured below the gap by 3% on average, while Abbe numbers were about a quarter too high, and absorption near the edge was often only half the measured."}, "notes": ["If p, d or f levels of At form a band edge, spin–orbit coupling mixes them, which can brighten a weak or forbidden transition, though not one that parity forbids, and can shrink the spread between polarisations.", "The onsets rest on HSE06's gap, which is too narrow in such halides, and leave out excitons, which lower a real edge and so take back part of that error. In our tests on five, that gap lay from 1.5 eV under the measured edge of absorption to 0.3 above it.", "Coordinates of k are in the reciprocal axes of the conventional cell.", "The remaining notes are on the crystal's structure and ground state.", "Nearly all the compounds of At from which the hull is built are copies of like elements' compounds, so a missing competing phase is likelier than usual.", "Spin–orbit coupling, left out unless a result names it, is strong in At. In our r²SCAN tests it raised four astatides' formation energies by 0.2 eV per At atom, lowered KAtF₄'s by as much, and narrowed the astatides' gaps by up to 0.9 eV.", "The gap of a halide in r²SCAN is typically 25 to 35% too narrow, by our tests.", "With spin–orbit coupling a gap in r²SCAN is usually too narrow, so it needn't be nearer the real one than the gap without."], "caution": "Some of these results are doubtful; see the notes after them.", "structure": {"cell": {"a": 4.901, "c": 19.593}, "sites": [["Cs", "3a", 0, 0, 0], ["At", "3b", 0, 0, 0.5], ["F", "6c", 0, 0, 0.3882]], "relaxed_in": "r²SCAN", "starting_structure": "a guess, made by putting other elements into another crystal's structure, with its cell estimated from like compounds, by learned potentials and a fit to DFT's volumes"}, "values": {"refractive_index_at_long_wavelengths": 1.61, "electronic_permittivity": 2.61, "refractive_index_at_589_nm": 1.64, "refractive_index_at_589_nm_by_polarisation": {"across c": 1.59, "along c": 1.74}, "birefringence_at_long_wavelengths": 0.146, "birefringence_at_589_nm": 0.156, "abbe_number": 32, "onset_of_direct_absorption_at_1_per_μm_eV": 5.13, "onset_above_band_gap_eV": 1.89, "onset_of_direct_absorption_at_10_per_μm_eV": 5.91, "direct_absorption_at_589_nm_per_μm": 0, "efficiency_of_an_ideal_solar_cell_0.5_μm_thick_by_direct_absorption_percent": 0.2}, "ground_state": {"method": "r²SCAN", "program": "dft", "energy_above_hull_meV_per_atom": 4, "magnetic_order": "none"}, "notes_on_the_results": {"notes": ["Every transition is moved up by 0.82 eV, which makes the least direct gap 3.27 eV, as in HSE06. The band gap in HSE06 is 3.24 eV, and without phonons nothing is absorbed between the two.", "The transition across r²SCAN's least direct gap, at the zone-boundary point k = (0, 0, 1.5), is forbidden or nearly so: its Kane energy 2|p|²/m is under 0.01 eV. The first transition at that point whose mean Kane energy is 1 eV or more lies 2.67 eV higher.", "Direct absorption that is under 1 per μm, but can still matter in a thick piece, begins at the least direct gap of 3.27 eV.", "Some polarisation reaches 1 per μm at 5.12 eV, and at 6.43 eV all of them do, a spread of 1.31 eV. By axis, it is first reached at 5.12 eV across c and 6.43 eV along c.", "Up to 10 eV, the mean ε₂, smoothed by 0.1 eV, has peaks of 9.1 at 7.2 eV and 2.0 at 8.3 eV.", "Spin–orbit coupling, which is left out, narrows the least direct gap by 0.63 eV, and may move the onsets by as much. The Abbe number would be lower, with the edge so near to blue light. A solar cell's efficiency could be far from this one."]}, "run_times": {"this_property": ["HSE06 single point with band energies (4 atoms, 108 k-points, bands at 2 k-points): 14 s on 16 vCPUs (AMD EPYC).", "r²SCAN single point with independent-particle optics, 2 runs (4 atoms, 196 k-points): 5 s (1 k-point for the optics, 9 empty bands) and 43 s (24 empty bands, k·p interpolation between the k-points) on 4 vCPUs (AMD EPYC).", "Together these used 6.9 vCPU-minutes."]}}